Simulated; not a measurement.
{"material": "amorphous B₆₆H₂₁C₈N₅ at 2.464 g/cm³", "family": "covalent amorphous films", "design": {"base": "B", "second": "C", "second_percent": 8, "third": "N", "third_percent": 5, "fourth": "H", "fourth_percent": 21, "packing": 104}, "nominal_atomic_percent": {"B": 66.0, "C": 8.0, "H": 21.0, "N": 5.0}, "method": "One cell of this glass, which learned potentials quenched from the melt and DFT then relaxed. One cell's values scatter about the glass's. Springs hindered gas molecules from forming while it was hot, and where there is Si they also hinder any O from bonding to C or H. The density is an input. So fast a quench leaves far more dangling bonds than a real film has, and the composition may really crystallise or unmix. VASP then calculated the cells in r²SCAN+rVV10 at one k-point, without spin. A cell counts as relaxed if no force is over 0.15 eV/Å. A learned potential proposes how the ions follow a strain or a field, and directions in which it slides are pinned. That can leave one cell's modulus a fifth too high. The moduli are Voigt's averages, an upper bound. Neighbours are counted within 0.4 Å of the sum of their covalent radii but not across four-membered rings, and their means are over the atoms other than hydrogen. The mean bond length averages each kind of bond's median, and leaves out bonds to hydrogen. The formation energy is from the elements' crystals and molecules, whose runs had their own cutoff and k-meshes, with no correction. The electrons' responses are plain r²SCAN's. The spectrum is of independent electrons on a finer mesh, with the empty bands raised by HSE06's shift. The index is at 633 nm, from ε∞ in a finite field, with that spectrum's dispersion. A defect's absorption can pull a cell's index below √ε∞.", "check_against_measurements": {"summary": "Against measurements on deposited films, at their measured densities, this method's mean error, and its root-mean-square error in a change, were: Young's modulus 15% high and 31% (9 cases, and 4 with no value); index 31% high and 76% (10 cases, and 7 with no value); dielectric constant κ 4% low and 23% (13 cases, and 1 with no value). Over amorphous materials of all sorts, they were 1% high and 2% for 50 bond lengths, and 1% high and 13% for 53 coordination numbers. The index did no better than predicting no change. No formation energy or thermal conductivity was compared.", "properties": {"Young's modulus": {"bar": "missed, with an error in a change of 31%, against a bar of 22% and 143% for predicting no change", "least_change_taken_as_resolved": "37%"}, "dielectric constant κ": {"bar": "missed, with an error in a change of 23%, against a bar of 15% and 40% for predicting no change", "least_change_taken_as_resolved": "27%"}, "mean bond length": {"bar": "missed, with an error in a change of 2.7% among films, against a bar of 2% and 22% for predicting no change", "least_change_taken_as_resolved": "4%"}, "mean coordination number": {"bar": "missed, with an error in a change of 13% (15% among films), against a bar of 10% and 69% for predicting no change", "least_change_taken_as_resolved": "17%"}}, "failed": {"refractive index": "an error in a change of 76%, against a bar of 3.5% and 18% for predicting no change"}}, "atoms_in_the_cell": {"B": 76, "C": 9, "H": 24, "N": 6}, "density_g_per_cm3": 2.464, "youngs_modulus_gpa": 360.915, "mean_coordination": 5.473, "mean_bond_length_angstrom": 1.71, "formation_energy_ev_per_atom": 0.186, "pressure_gpa": 20.943, "bulk_modulus_gpa": 231.955, "shear_modulus_gpa": 145.452, "hse06_gap_between_levels_at_gamma_ev": 0.734, "failures": ["It gave no response to a field. Its ε∞ was very uneven or far too large, as a level in the gap can make it, and is left out."], "structure_from_the_learned_potential": {"cubic_cell_side_angstrom": 8.877, "positions_angstrom": {"B": [[1.296, 7.069, 5.619], [3.897, 2.038, 1.801], [6.684, 2.576, 4.553], [4.463, 3.911, 8.537], [0.972, 0.026, 3.263], [7.437, 5.15, 2.924], [3.873, 1.573, 6.691], [8.563, 5.451, 0.1], [1.943, 4.955, 7.479], [7.823, 3.516, 3.559], [2.472, 7.904, 6.434], [0.666, 0.842, 6.213], [5.164, 0.774, 1.3], [5.898, 5.846, 3.281], [6.528, 6.703, 5.528], [2.686, 0.006, 3.471], [1.81, 6.737, 7.326], [2.508, 2.336, 3.38], [4.832, 5.828, 1.906], [0.213, 4.394, 7.664], [6.187, 3.489, 1.531], [6.189, 3.94, 3.27], [0.281, 7.51, 2.421], [1.469, 3.385, 8.265], [2.672, 4.931, 1.536], [6.583, 1.815, 1.201], [3.488, 0.082, 5.779], [8.758, 0.156, 1.803], [1.264, 2.166, 7.078], [2.844, 4.246, 8.873], [5.056, 2.461, 0.611], [0.755, 2.474, 5.302], [7.482, 7.862, 1.787], [7.74, 1.4, 8.87], [7.701, 5.485, 5.794], [8.087, 3.429, 5.208], [5.548, 8.409, 0.014], [1.322, 4.549, 3.792], [0.08, 3.825, 0.4], [7.907, 2.844, 1.235], [4.12, 2.17, 3.551], [7.188, 2.551, 6.299], [0.923, 5.766, 4.753], [8.417, 4.879, 4.363], [5.101, 3.296, 4.42], [7.522, 7.789, 4.743], [5.345, 1.386, 4.472], [7.736, 6.862, 3.2], [8.351, 1.607, 7.329], [7.089, 0.561, 2.331], [1.701, 3.532, 1.15], [5.238, 5.412, 8.072], [7.178, 8.674, 8.294], [2.32, 0.723, 6.967], [8.788, 3.122, 6.655], [4.259, 0.689, 2.804], [0.291, 7.334, 4.17], [6.886, 6.109, 8.758], [7.098, 0.799, 4.018], [0.049, 8.293, 5.573], [6.562, 8.132, 3.326], [2.626, 5.907, 8.754], [0.57, 5.845, 6.534], [6.468, 5.807, 6.948], [7.487, 4.702, 1.229], [5.726, 5.006, 0.725], [1.703, 8.326, 7.954], [8.501, 1.226, 3.069], [8.04, 5.725, 7.421], [3.933, 7.843, 2.924], [5.017, 2.323, 7.764], [5.982, 1.112, 8.639], [4.661, 3.49, 2.634], [8.429, 8.647, 7.187], [5.344, 4.287, 6.836], [0.133, 0.901, 4.622]], "C": [[4.875, 0.645, 5.738], [2.299, 2.266, 1.834], [2.969, 7.128, 0.677], [4.192, 5.747, 5.251], [3.843, 4.788, 2.48], [2.436, 8.329, 0.384], [4.524, 4.291, 5.52], [5.222, 7.404, 3.604], [5.328, 6.456, 4.649]], "H": [[2.864, 7.558, 3.634], [6.133, 7.088, 6.689], [7.271, 1.306, 6.434], [4.706, 7.752, 1.155], [3.969, 6.231, 6.199], [0.228, 0.662, 0.763], [5.614, 0.094, 6.299], [2.793, 0.313, 0.899], [2.527, 4.65, 6.522], [0.387, 8.237, 8.082], [1.097, 6.908, 1.879], [3.382, 2.418, 6.044], [3.44, 5.044, 3.443], [4.397, 6.248, 8.011], [1.77, 1.418, 1.441], [2.828, 0.386, 4.65], [4.731, 7.968, 8.179], [0.647, 2.86, 2.512], [3.265, 5.885, 4.714], [0.645, 5.329, 1.984], [3.616, 3.846, 5.895], [2.519, 3.421, 5.031], [6.785, 3.435, 7.98], [0.449, 6.296, 0.409]], "N": [[4.017, 7.106, 1.615], [1.41, 4.742, 2.285], [6.829, 7.546, 0.426], [6.216, 3.142, 7.187], [1.767, 3.185, 4.376], [8.546, 2.633, 2.614]]}}, "structure_relaxed_by_dft": {"cubic_cell_side_angstrom": 8.877, "positions_angstrom": {"B": [[1.209, 7.164, 5.613], [3.898, 1.966, 1.774], [6.713, 2.532, 4.603], [4.483, 3.892, 8.559], [0.929, 0.046, 3.208], [7.358, 5.16, 2.898], [3.934, 1.581, 6.737], [8.604, 5.469, 0.11], [1.978, 4.978, 7.39], [7.819, 3.57, 3.555], [2.43, 8.005, 6.432], [0.754, 0.846, 6.183], [5.175, 0.718, 1.287], [5.822, 5.823, 3.287], [6.487, 6.773, 5.555], [2.62, 8.791, 3.424], [1.852, 6.739, 7.247], [2.564, 2.501, 3.376], [4.822, 5.744, 1.877], [0.28, 4.44, 7.649], [6.226, 3.497, 1.532], [6.155, 3.932, 3.283], [0.177, 7.55, 2.383], [1.575, 3.382, 8.088], [2.564, 4.693, 1.696], [6.619, 1.844, 1.21], [3.698, 8.856, 6.109], [8.645, 0.206, 1.782], [1.334, 2.191, 6.951], [2.881, 4.29, 8.847], [5.083, 2.467, 0.648], [0.806, 2.527, 5.25], [7.411, 7.898, 1.792], [7.894, 1.575, 0.074], [7.692, 5.601, 5.825], [8.135, 3.364, 5.17], [5.544, 8.418, 0.016], [1.29, 4.673, 3.886], [0.174, 3.849, 0.401], [7.944, 2.917, 1.246], [4.12, 2.029, 3.552], [7.223, 2.566, 6.318], [0.724, 5.838, 4.839], [8.304, 4.91, 4.428], [5.12, 3.237, 4.435], [7.443, 7.875, 4.759], [5.356, 1.432, 4.578], [7.673, 6.876, 3.196], [8.432, 1.607, 7.358], [7.001, 0.614, 2.346], [1.801, 3.384, 0.864], [5.209, 5.385, 8.069], [7.116, 8.565, 8.216], [2.363, 0.731, 7.032], [8.806, 3.164, 6.659], [4.19, 0.578, 2.7], [0.228, 7.403, 4.144], [6.919, 6.067, 8.783], [7.119, 0.806, 4.057], [8.85, 8.357, 5.56], [6.491, 8.142, 3.333], [2.979, 5.946, 8.436], [0.552, 5.911, 6.571], [6.46, 5.823, 6.984], [7.492, 4.748, 1.206], [5.726, 4.966, 0.714], [1.703, 8.314, 7.974], [8.475, 1.284, 3.051], [8.037, 5.699, 7.431], [3.871, 7.766, 2.861], [5.072, 2.298, 7.785], [6.021, 1.125, 8.652], [4.684, 3.377, 2.643], [8.395, 8.683, 7.17], [5.362, 4.281, 6.825], [0.129, 0.963, 4.585]], "C": [[4.984, 0.604, 5.8], [2.33, 2.278, 1.804], [3.01, 7.037, 0.608], [4.15, 5.688, 5.254], [3.844, 4.662, 2.504], [2.317, 8.169, 0.463], [4.517, 4.234, 5.527], [5.149, 7.372, 3.61], [5.285, 6.435, 4.673]], "H": [[2.765, 7.435, 3.429], [6.114, 7.173, 6.707], [7.31, 1.321, 6.471], [4.745, 7.643, 1.167], [3.952, 6.17, 6.203], [0.064, 0.736, 0.656], [5.806, 0.158, 6.349], [2.405, 0.065, 1.196], [2.495, 4.703, 6.386], [0.384, 8.26, 8.053], [0.996, 6.989, 1.809], [3.443, 2.262, 5.903], [3.544, 4.972, 3.488], [4.299, 6.25, 7.93], [1.717, 1.41, 1.628], [2.915, 0.114, 4.573], [4.754, 7.987, 8.122], [0.675, 2.971, 2.532], [3.212, 5.841, 4.722], [0.61, 5.402, 2.086], [3.658, 3.76, 5.986], [2.571, 3.553, 5.051], [6.778, 3.468, 8.034], [0.525, 6.303, 0.348]], "N": [[4.027, 7.007, 1.575], [1.437, 5.023, 2.52], [6.82, 7.539, 0.412], [6.248, 3.161, 7.217], [1.834, 3.322, 4.377], [8.577, 2.703, 2.617]]}}, "run_times": ["melt and quenches on learned NEPs in LAMMPS, and an anneal on PET-MAD-S 1.6, 6 runs (115 to 120 atoms): 7,646 to 8,098 s each on 4 vCPUs (AMD EPYC).", "r²SCAN+rVV10 relaxation in VASP, 6 runs (115 to 120 atoms): 381 to 2,119 s each on 16 vCPUs (AMD EPYC, Intel Xeon).", "r²SCAN response to a field in VASP, 3 runs (115 to 120 atoms): 812 to 1,172 s each on 16 vCPUs (AMD EPYC).", "r²SCAN+rVV10 force constants in VASP, with no result: 326 s on 16 vCPUs (AMD EPYC).", "r²SCAN+rVV10 elastic constants in VASP, 6 runs (115 to 120 atoms): 692 to 1,426 s each on 16 vCPUs (AMD EPYC, Intel Xeon).", "HSE06 levels in VASP, 4 runs (115 to 120 atoms): 47 to 66 s each on 16 vCPUs (AMD EPYC, Intel Xeon).", "r²SCAN optical spectrum in VASP, 4 runs (115 to 120 atoms): 139 to 281 s each on 16 vCPUs (AMD EPYC, Intel Xeon).", "r²SCAN+rVV10 force constants in VASP, 2 runs (117 to 120 atoms): 461 to 681 s each on 16 vCPUs (AMD EPYC).", "r²SCAN response to a field in VASP, with no result: 2,628 s on 16 vCPUs (AMD EPYC)."]}